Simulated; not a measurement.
{"material": "amorphous SiO₂/largely crystalline HfO₂ with an oxide layer of 75% Ta and 25% Li", "family": "dipole layers between amorphous silica and largely crystalline hafnia", "design": {"dopant": "Li", "codopant": "Ta", "share": 75}, "added_cations_1e14_per_cm2": {"Li": 1.81, "Ta": 5.44}, "method": "Learned potentials made this structure. NEP89 quenched the two films, and PET-MAD relaxed them, and then, with every mass set to 25 u, melted the middle of the stack at 5000 K, held it at 3200 K for 4.5 ps, cooled it to 1400 K in 9 ps and then to 100 K, and relaxed it. r²SCAN at 500 eV (PAW, Γ point, dipole correction) then relaxed it for up to 12 steps, towards 0.12 eV/Å. Atoms tagged 0 stayed where the potentials put them, and those tagged 2 moved as one body. The undoped stacks' and crystalline oxides' values were calculated beforehand in the DFT code, with the same PAW files. A threshold shift is the vacuum step of a blank, which is the same stack with a layer of HfO₂, less this stack's.", "check_against_measurements": "This method missed its check: for six elements, differences between mean shifts were 0.32 V off, where 0.25 was allowed and predicting no change gives 0.44. That supports a large change's direction, and not its size. The other quantities are unchecked. No measured shift was compared for Li.", "limits": "There is no silicon channel, gate metal or fixed charge, and the layer was put at the interface by hand. The potentials have no explicit long-range electrostatics. PET-MAD's energies favour large dipoles more than r²SCAN's do, so it probably exaggerates differences between layers. The slab's free faces can set its gap. The melt's height is fixed by an assumed volume for each oxide, which the added thickness mostly repeats.", "note": "This is one small glass. Its step scatters from glass to glass by 0.6 to 1.2 V, depending on the layer, so only the mean of many is a prediction. A state's shares are as the DFT code divides it among the atoms, and another division would give other shares.", "zero_of_the_shifts": "The blank only adds HfO₂ to HfO₂, which should shift nothing, yet its vacuum step lies 0.26 ± 0.05 V from that of the stack with no layer, for an unknown cause. So the zero of these shifts is unsure by about that much, and those from the blank were mostly more negative than the measured ones.", "threshold_shift_of_all_cells_V": {"mean": -0.517, "standard_error": 0.08, "cells": 126, "mean_from_the_stack_with_no_layer": -0.257}, "r2SCAN": {"vacuum_step_hafnia_less_silica_eV": -0.56, "slab_gap_eV": 3.72, "highest_filled_state_shares": {"Si": 0.0, "O": 0.95, "Hf": 0.04, "Li": 0.0, "Ta": 0.0}, "lowest_empty_state_shares": {"Si": 0.01, "O": 0.34, "Hf": 0.04, "Li": 0.0, "Ta": 0.61}, "threshold_shift_V": -1.281, "largest_force_left_eV_per_angstrom": 0.103, "dopants": {"Li": {"effective_coordination_number": 3.46, "oxygen_bond_angstrom": 2.058, "share_of_its_oxygens_on_Si": 0.43, "share_of_its_oxygens_on_Hf": 0.71}, "Ta": {"effective_coordination_number": 5.04, "oxygen_bond_angstrom": 1.94, "share_of_its_oxygens_on_Si": 0.33, "share_of_its_oxygens_on_Hf": 0.52}}, "Si_O_Si_bridges": 43, "oxygens_on_one_Si": 10, "O_O_bonds": 0}, "structure_from_the_learned_potentials": {"cell_angstrom": [10.5, 10.5, 29.0], "elements": "Si O O O O Si Si O O O Si O Si O O Si Si O Si Si O O O O O O O Si O O Si O O O O O O O Si O Si Si O O Si O Si O O O O Si O O O O Si O O O Si O O Si O O Si O O Si Si Si O O O O Hf O O Hf Hf O O O O O Hf O O O O O Hf O O O Hf O O O O O O Hf O O Hf Hf Hf O O O O O Hf O O Hf Hf Hf O O Hf O O Hf O O O O Hf Hf O O Hf O Hf O Hf Hf O Hf Hf O Li O O Ta O O Li Ta Ta O O O O O Ta Ta O O O O Ta O O O", "tags": "111110100100100011010101010011010011110010011010100100100001111001011011112111211211121112121122212211112122121221111112222221212122112222122222111111111111111111111111", "positions_angstrom": [[6.982, 4.282, 14.997], [6.742, 8.947, 12.193], [2.992, 8.836, 10.52], [8.505, 7.838, 10.391], [7.24, 3.0, 15.971], [1.683, 9.349, 5.832], [9.248, 6.648, 9.568], [3.358, 4.165, 8.428], [4.925, 0.256, 5.59], [8.733, 3.712, 12.442], [9.61, 0.079, 6.017], [5.833, 0.377, 8.057], [3.626, 2.01, 11.345], [0.012, 7.313, 8.709], [5.95, 8.423, 5.26], [5.747, 9.278, 8.326], [8.23, 1.687, 9.917], [3.295, 3.533, 11.901], [7.364, 8.308, 6.105], [7.511, 2.638, 12.574], [2.105, 6.207, 7.676], [0.692, 3.66, 11.921], [8.967, 1.576, 5.839], [10.006, 10.36, 14.458], [4.511, 8.769, 7.381], [5.46, 8.734, 9.792], [7.072, 8.589, 7.688], [4.584, 9.181, 5.787], [7.126, 2.332, 10.974], [2.505, 0.891, 11.653], [1.116, 0.447, 8.137], [1.106, 9.458, 12.19], [8.209, 4.13, 6.529], [3.106, 8.949, 5.109], [4.813, 7.184, 11.736], [2.062, 5.549, 13.049], [7.855, 1.264, 13.342], [4.812, 1.529, 12.326], [8.014, 2.541, 6.761], [8.266, 6.064, 8.429], [5.396, 8.208, 12.869], [0.682, 6.831, 7.304], [0.907, 7.991, 6.226], [0.355, 5.6, 15.735], [8.079, 9.17, 11.234], [1.533, 2.036, 8.122], [0.015, 9.314, 13.347], [8.243, 2.182, 8.333], [1.86, 5.252, 10.354], [2.145, 10.183, 7.144], [6.48, 2.259, 6.353], [1.979, 10.005, 10.983], [10.131, 0.107, 7.574], [10.202, 5.732, 6.648], [6.552, 3.625, 13.499], [7.892, 6.78, 5.935], [8.597, 5.654, 6.879], [3.987, 2.076, 7.162], [8.492, 9.428, 5.697], [9.613, 5.328, 10.497], [2.009, 4.529, 11.797], [3.858, 6.542, 9.44], [9.609, 2.482, 10.331], [5.31, 1.259, 6.794], [0.48, 10.253, 5.138], [3.734, 2.014, 9.743], [3.064, 2.584, 8.36], [1.155, 10.406, 9.652], [8.148, 0.039, 10.275], [2.675, 5.5, 8.995], [4.229, 7.803, 10.357], [9.752, 3.846, 11.219], [7.841, 10.441, 16.285], [3.42, 3.381, 16.909], [1.976, 9.414, 22.077], [9.139, 9.275, 12.454], [7.296, 9.913, 18.288], [6.958, 7.215, 16.773], [8.975, 9.414, 22.076], [3.672, 9.46, 18.34], [1.896, 6.928, 19.689], [3.727, 9.088, 23.89], [3.633, 0.189, 20.089], [9.966, 8.252, 16.761], [0.259, 0.561, 20.253], [1.972, 1.441, 21.876], [0.323, 4.276, 17.641], [0.209, 5.506, 20.21], [3.61, 8.009, 19.935], [5.476, 4.162, 22.076], [3.743, 2.797, 20.047], [8.976, 4.166, 22.079], [5.338, 6.923, 19.692], [3.739, 5.489, 20.218], [3.725, 1.395, 23.83], [0.224, 6.647, 23.84], [3.727, 0.027, 22.359], [4.698, 6.105, 17.906], [7.226, 6.646, 23.835], [1.977, 4.166, 22.074], [0.209, 8.045, 19.905], [7.246, 0.337, 20.201], [4.069, 0.873, 17.348], [5.765, 2.082, 19.885], [0.228, 3.836, 23.889], [9.155, 0.41, 18.287], [5.475, 7.941, 23.466], [0.225, 0.029, 22.36], [5.385, 2.49, 16.76], [7.224, 3.836, 23.891], [7.376, 2.978, 20.318], [0.225, 9.089, 23.889], [8.973, 1.442, 21.879], [9.491, 3.091, 18.493], [2.341, 1.625, 16.386], [8.258, 8.238, 14.721], [1.698, 3.194, 18.849], [8.919, 1.741, 19.814], [9.054, 6.653, 19.719], [8.975, 7.942, 23.466], [8.977, 6.693, 21.882], [3.727, 6.646, 23.838], [5.475, 2.69, 23.465], [5.473, 1.441, 21.879], [0.225, 1.396, 23.832], [2.076, 1.448, 19.795], [7.224, 9.087, 23.89], [3.152, 6.537, 15.474], [5.473, 6.689, 21.882], [8.506, 8.451, 18.924], [8.976, 2.69, 23.465], [1.975, 7.943, 23.469], [0.753, 2.838, 16.309], [7.161, 6.032, 20.129], [0.226, 5.281, 22.366], [5.477, 9.412, 22.073], [3.726, 5.279, 22.364], [7.226, 1.395, 23.836], [0.049, 9.334, 18.344], [7.226, 5.278, 22.364], [1.974, 6.693, 21.885], [1.976, 2.691, 23.461], [7.227, 0.029, 22.362], [3.725, 3.837, 23.889], [8.723, 1.95, 16.87], [5.96, 10.34, 14.588], [9.268, 5.856, 17.793], [7.978, 10.113, 14.515], [4.431, 8.564, 16.617], [5.594, 7.42, 14.259], [4.651, 3.762, 13.842], [1.541, 6.44, 14.644], [8.699, 6.928, 16.151], [5.552, 4.906, 15.482], [4.496, 2.194, 14.93], [5.379, 3.634, 18.459], [1.942, 8.412, 18.146], [8.189, 5.362, 15.063], [4.357, 0.501, 13.94], [5.069, 6.914, 16.11], [2.656, 0.399, 14.812], [6.447, 1.326, 18.086], [1.633, 0.431, 17.957], [2.004, 5.526, 18.184], [3.478, 4.214, 18.689], [5.691, 8.796, 18.869], [0.592, 7.951, 14.079], [4.201, 9.299, 13.008]]}, "structure_after_r2SCAN": {"cell_angstrom": [10.5, 10.5, 29.0], "elements": "Si O O O O Si Si O O O Si O Si O O Si Si O Si Si O O O O O O O Si O O Si O O O O O O O Si O Si Si O O Si O Si O O O O Si O O O O Si O O O Si O O Si O O Si O O Si Si Si O O O O Hf O O Hf Hf O O O O O Hf O O O O O Hf O O O Hf O O O O O O Hf O O Hf Hf Hf O O O O O Hf O O Hf Hf Hf O O Hf O O Hf O O O O Hf Hf O O Hf O Hf O Hf Hf O Hf Hf O Li O O Ta O O Li Ta Ta O O O O O Ta Ta O O O O Ta O O O", "tags": "111110100100100011010101010011010011110010011010100100100001111001011011112111211211121112121122212211112122121221111112222221212122112222122222111111111111111111111111", "positions_angstrom": [[7.062, 4.51, 14.871], [6.767, 9.035, 12.115], [3.014, 8.884, 10.486], [8.511, 7.883, 10.359], [7.346, 3.206, 15.801], [1.683, 9.349, 5.832], [9.242, 6.672, 9.563], [3.358, 4.165, 8.428], [4.925, 0.256, 5.59], [8.757, 3.802, 12.423], [9.61, 0.079, 6.017], [5.833, 0.377, 8.057], [3.682, 2.078, 11.32], [0.012, 7.313, 8.709], [5.95, 8.423, 5.26], [5.747, 9.278, 8.326], [8.238, 1.748, 9.915], [3.316, 3.602, 11.843], [7.364, 8.308, 6.105], [7.486, 2.79, 12.506], [2.105, 6.207, 7.676], [0.713, 3.685, 11.919], [8.967, 1.576, 5.839], [10.051, 10.552, 14.342], [4.511, 8.769, 7.381], [5.471, 8.727, 9.783], [7.072, 8.589, 7.688], [4.584, 9.181, 5.787], [7.131, 2.467, 10.906], [2.567, 0.958, 11.636], [1.116, 0.447, 8.137], [1.162, 9.541, 12.176], [8.209, 4.13, 6.529], [3.106, 8.949, 5.109], [4.799, 7.258, 11.756], [2.086, 5.627, 13.003], [7.834, 1.414, 13.253], [4.888, 1.638, 12.283], [8.014, 2.541, 6.761], [8.266, 6.064, 8.429], [5.433, 8.335, 12.814], [0.682, 6.831, 7.304], [0.907, 7.991, 6.226], [0.433, 5.806, 15.669], [8.108, 9.236, 11.186], [1.533, 2.036, 8.122], [0.032, 9.442, 13.29], [8.243, 2.182, 8.333], [1.83, 5.274, 10.331], [2.145, 10.183, 7.144], [6.48, 2.259, 6.353], [2.033, 10.07, 10.971], [10.131, 0.107, 7.574], [10.202, 5.732, 6.648], [6.555, 3.837, 13.389], [7.892, 6.78, 5.935], [8.597, 5.654, 6.879], [3.987, 2.076, 7.162], [8.492, 9.428, 5.697], [9.635, 5.369, 10.491], [2.014, 4.575, 11.784], [3.854, 6.546, 9.459], [9.628, 2.521, 10.327], [5.31, 1.259, 6.794], [0.48, 10.253, 5.138], [3.776, 2.027, 9.719], [3.064, 2.584, 8.36], [1.171, 10.436, 9.654], [8.139, 0.109, 10.242], [2.675, 5.5, 8.995], [4.227, 7.822, 10.355], [9.78, 3.888, 11.208], [7.931, 10.714, 16.218], [3.515, 3.694, 16.813], [2.104, 9.821, 21.965], [9.192, 9.38, 12.36], [7.404, 10.262, 18.224], [7.033, 7.388, 16.686], [9.103, 9.821, 21.964], [3.785, 9.793, 18.235], [2.01, 7.284, 19.576], [3.854, 9.495, 23.778], [3.765, 0.547, 19.969], [10.062, 8.504, 16.643], [0.38, 0.961, 20.151], [2.1, 1.848, 21.764], [0.446, 4.574, 17.551], [0.338, 5.882, 20.102], [3.733, 8.357, 19.811], [5.603, 4.569, 21.964], [3.867, 3.153, 19.93], [9.104, 4.573, 21.967], [5.455, 7.259, 19.592], [3.862, 5.846, 20.114], [3.853, 1.802, 23.718], [0.352, 7.054, 23.728], [3.855, 0.434, 22.247], [4.772, 6.363, 17.825], [7.354, 7.053, 23.723], [2.104, 4.573, 21.962], [0.321, 8.41, 19.772], [7.383, 0.696, 20.092], [4.191, 1.173, 17.234], [5.891, 2.448, 19.765], [0.356, 4.243, 23.777], [9.286, 0.736, 18.169], [5.603, 8.349, 23.354], [0.352, 0.436, 22.248], [5.478, 2.804, 16.645], [7.352, 4.243, 23.779], [7.507, 3.328, 20.187], [0.352, 9.497, 23.777], [9.101, 1.849, 21.767], [9.589, 3.412, 18.35], [2.473, 1.916, 16.244], [8.29, 8.467, 14.656], [1.805, 3.562, 18.781], [9.05, 2.082, 19.697], [9.172, 7.012, 19.619], [9.103, 8.349, 23.354], [9.104, 7.1, 21.77], [3.855, 7.053, 23.726], [5.603, 3.097, 23.353], [5.601, 1.848, 21.767], [0.353, 1.803, 23.72], [2.202, 1.803, 19.68], [7.352, 9.494, 23.778], [3.252, 6.765, 15.327], [5.601, 7.096, 21.77], [8.616, 8.774, 18.781], [9.103, 3.098, 23.353], [2.102, 8.35, 23.358], [0.88, 3.119, 16.223], [7.28, 6.397, 20.032], [0.354, 5.688, 22.255], [5.604, 9.819, 21.962], [3.854, 5.687, 22.252], [7.354, 1.802, 23.724], [0.157, 9.648, 18.179], [7.354, 5.685, 22.252], [2.102, 7.1, 21.773], [2.104, 3.098, 23.35], [7.355, 0.436, 22.25], [3.853, 4.244, 23.778], [8.9, 2.256, 16.737], [6.001, 10.524, 14.591], [9.363, 6.146, 17.714], [8.026, 10.33, 14.472], [4.525, 8.796, 16.523], [5.696, 7.578, 14.2], [4.674, 4.001, 13.809], [1.612, 6.614, 14.561], [8.778, 7.148, 16.076], [5.628, 5.076, 15.424], [4.432, 2.405, 14.845], [5.499, 3.953, 18.319], [2.059, 8.752, 18.023], [8.255, 5.603, 14.937], [4.4, 0.641, 13.919], [5.136, 7.142, 16.038], [2.711, 0.516, 14.786], [6.551, 1.656, 17.974], [1.764, 0.776, 17.856], [2.112, 5.876, 18.072], [3.598, 4.56, 18.573], [5.812, 9.114, 18.74], [0.56, 8.058, 14.009], [4.264, 9.45, 12.957]]}, "run_times": ["melt and quench of 2 cells with the learned potential PET-MAD, 64 runs (168 atoms): 2,199 to 11,601 s each on 4 vCPUs (AMD EPYC, Intel Xeon).", "r²SCAN relaxation, 127 runs (168 atoms): 124 to 690 s each on 16 vCPUs (AMD EPYC, Intel Xeon).", "HSE06 single point, 4 runs (168 atoms): 436 to 1,161 s each on 16 vCPUs (AMD EPYC, Intel Xeon)."]}